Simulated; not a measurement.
{"formula": "SrFeRuGe2", "space_group": "I-4m2", "property": "optical response and colour of a metal", "method": {"name": "r²SCAN", "program": "dft", "known_error": "In our tests on 21 metals, its reflectance near 633 nm missed the measured one by 4 percentage points in the median, but by 19 to 28 in copper, TiN and AuAl₂, and in an earlier test by 38 in VN."}, "notes": ["The spectrum is that of independent particles, without local fields or spin–orbit coupling. The free electrons' damping isn't calculated, but taken as 0.1 eV. The transitions between bands are smeared by 0.1 eV, and their lifetimes, which would smooth peaks and dips, are left out.", "A reflectance is a flat surface's at normal incidence, and the colour is that of its mirror reflection in daylight. They and ε are means over polarisations. The film is free-standing and has that mean ε, and the sunlight is AM1.5G. The sphere is far smaller than the wavelength, and a value for a range is a mean over photon energy. The dip is the lowest clear local minimum from 390 to 750 nm, and its place is only rough.", "These are the figures of the magnetic order that is given, and can change much with that order. The plasma energy and colour can be far off if the moments are false.", "The lowest plasmon is taken as the first energy at which ε₁ rises through zero with an ε₂ under 2, or under 5 if that zero is sharp. The strongest peak of energy loss can lie far higher. Over 8 eV ε₁ often grazes zero, so the plasmon can be many eV wide, and another zero could have counted. Its energy hasn't been tested against measurement.", "The remaining notes are on the crystal's structure and ground state.", "r²SCAN puts the magnetic metals Cr, Fe and Co too low in energy beside many of their compounds, so one that has been made can seem unstable, most of all where that element is among its competing phases.", "A non-collinear magnetic order, of which none was calculated, may be lower.", "r²SCAN can give a metal moments that are too large, or that the real one lacks, and can choose the wrong order."], "caution": "The crystal's structure or ground state is in some doubt; see the notes after the results.", "values": {"unscreened_plasma_energy_of_free_electrons_eV": 3.33, "least_unscreened_plasma_energy_over_polarisations_eV": 3.12, "polarisation_of_plasmon_and_onset": "none, as they are those of the mean ε", "lowest_plasmon_eV": 15.35, "interband_onset_eV": null, "reflectance_percent": {"450 nm": 45, "550 nm": 48, "633 nm": 45, "650 nm": 46}, "permittivity_at_633_nm": {"ε1": 5.6, "ε2": 16}, "dip_in_reflectance": {"wavelength_nm": 610, "reflectance_percent": 45}, "interband_ε2": {"0.5 eV": 13, "0.75 eV": 18, "1 eV": 21, "1.25 eV": 22, "1.5 eV": 22, "2 eV": 16, "3 eV": 14, "5 eV": 6.2}, "colour_CIELAB": {"L*": 74, "a*": -3, "b*": 1, "C*": 3}, "sunlight_absorbed_by_an_opaque_piece_percent": 51, "daylight_through_a_10_nm_film_percent": 26, "width_of_hyperbolic_range_eV": 0.0, "absorption_of_a_small_sphere_in_water_um2_per_um3": {"400 to 700 nm": 14, "700 to 1350 nm": 5.6}, "mean_interband_ε2_from_800_to_2500_nm": 20}, "structure": {"cell": {"a": 4.061, "c": 11.367}, "sites": [["Sr", "2a", 0, 0, 0], ["Fe", "2c", 0, 0.5, 0.25], ["Ru", "2d", 0, 0.5, 0.75], ["Ge", "4e", 0, 0, 0.3712]], "relaxed_in": "r²SCAN", "starting_structure": "a calculated one from the Alexandria database"}, "ground_state": {"method": "r²SCAN", "program": "dft", "energy_above_hull_meV_per_atom": 53, "magnetic_order": "ferromagnetic", "kind_of_order_is_decided_in_this_method": false}, "notes_on_the_results": {"notes": ["The free electrons' plasma energy is 3.33 eV (3.4 across c and 3.1 along c). The mean ε₁ first rises through zero at 0.60 eV, but with an ε₂ of 20 that is too damped to count as a plasmon. The lowest zero that is sharp, or has little loss, is the plasmon at 15.35 eV.", "Up to 8 eV, the mean ε₂ of the transitions between bands has a local peak of 22 at 1.4 eV. It is already over 1 at 0.3 eV, the lowest energy that is looked at, so no onset is given. A clear window, in which it stays under 1 just above the plasmon, is looked for only where the plasmon lies under 5 eV.", "At 633 nm, depending on the polarisation, it reflects 47% across c and 43% along c, a contrast of 4 points.", "The absorption of a small sphere of it in water has no strong, clear peak between 0.5 and 5 eV, but rises to 69 μm² per μm³ by 5 eV. The sphere's plasmon needs ε₁ near −3.5 and a small ε₂.", "From 5.05 eV to 8 eV, the highest that is looked at, ε₁ is negative for one polarisation and positive for another, and that is the widest of several such stretches. But to count as hyperbolic it has to be larger in size than ε₂ in both, and no such range is 0.05 eV wide. Within that stretch it comes nearest at 7.56 eV, where ε is 1.3 + 5.0i across c and −1.5 + 5.2i along c.", "The remaining notes are on the crystal's structure and ground state.", "The magnetic order is undecided, since the lowest states are too close to rank with confidence."]}, "run_times": {"this_property": ["r²SCAN single point with independent-particle optics (5 atoms, 12×12×12 k-mesh, 80 bands, k·p interpolation between the k-points, spin-polarised): 2.8 min on 4 vCPUs (AMD EPYC)."]}}